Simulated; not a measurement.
{"material": "amorphous SiO₂/largely crystalline HfO₂ with an oxide layer of 50% Nb and 50% W", "family": "dipole layers between amorphous silica and largely crystalline hafnia", "design": {"dopant": "W", "codopant": "Nb", "share": 50}, "added_cations_1e14_per_cm2": {"Nb": 3.63, "W": 3.63}, "method": "Learned potentials made this structure. NEP89 quenched the two films, and PET-MAD relaxed them, and then, with every mass set to 25 u, melted the middle of the stack at 5000 K, held it at 3200 K for 4.5 ps, cooled it to 1400 K in 9 ps and then to 100 K, and relaxed it. r²SCAN at 500 eV (PAW, Γ point, dipole correction) then relaxed it for up to 12 steps, towards 0.12 eV/Å. Atoms tagged 0 stayed where the potentials put them, and those tagged 2 moved as one body. The undoped stacks' and crystalline oxides' values were calculated beforehand in the DFT code, with the same PAW files. A threshold shift is the vacuum step of a blank, which is the same stack with a layer of HfO₂, less this stack's.", "check_against_measurements": "This method missed its check: for six elements, differences between mean shifts were 0.32 V off, where 0.25 was allowed and predicting no change gives 0.44. That supports a large change's direction, and not its size. The other quantities are unchecked. No measured shift was compared for Nb. No measured shift was compared for W.", "limits": "There is no silicon channel, gate metal or fixed charge, and the layer was put at the interface by hand. The potentials have no explicit long-range electrostatics. PET-MAD's energies favour large dipoles more than r²SCAN's do, so it probably exaggerates differences between layers. The slab's free faces can set its gap. The melt's height is fixed by an assumed volume for each oxide, which the added thickness mostly repeats.", "note": "This is one small glass. Its step scatters from glass to glass by 0.6 to 1.2 V, depending on the layer, so only the mean of many is a prediction. A state's shares are as the DFT code divides it among the atoms, and another division would give other shares.", "zero_of_the_shifts": "The blank only adds HfO₂ to HfO₂, which should shift nothing, yet its vacuum step lies 0.26 ± 0.05 V from that of the stack with no layer, for an unknown cause. So the zero of these shifts is unsure by about that much, and those from the blank were mostly more negative than the measured ones. This layer's mean shift is negative from the blank and positive from the stack with no layer, so the calculation doesn't show which way it moves a threshold.", "threshold_shift_of_all_cells_V": {"mean": -0.251, "standard_error": 0.067, "cells": 125, "mean_from_the_stack_with_no_layer": 0.015}, "r2SCAN": {"vacuum_step_hafnia_less_silica_eV": -2.377, "slab_gap_eV": 2.975, "highest_filled_state_shares": {"O": 0.95, "Si": 0.0, "Hf": 0.04, "Nb": 0.0, "W": 0.0}, "lowest_empty_state_shares": {"O": 0.35, "Si": 0.0, "Hf": 0.04, "Nb": 0.06, "W": 0.55}, "threshold_shift_V": 0.717, "largest_force_left_eV_per_angstrom": 0.117, "dopants": {"Nb": {"effective_coordination_number": 4.68, "oxygen_bond_angstrom": 1.917, "share_of_its_oxygens_on_Si": 0.19, "share_of_its_oxygens_on_Hf": 0.62}, "W": {"effective_coordination_number": 4.61, "oxygen_bond_angstrom": 1.837, "share_of_its_oxygens_on_Si": 0.0, "share_of_its_oxygens_on_Hf": 0.84}}, "Si_O_Si_bridges": 45, "oxygens_on_one_Si": 6, "O_O_bonds": 0}, "structure_from_the_learned_potentials": {"cell_angstrom": [10.5, 10.5, 30.0], "elements": "O O O O O O Si O O O O Si O Si O O O O O O Si Si O O O Si O O Si Si O O Si O O O Si Si O O O Si O Si O Si O O O O O Si Si Si O O Si Si O Si O Si O Si O O O Si O O O Si O Hf Hf O O Hf O Hf Hf O O Hf O O Hf O O O O O Hf Hf Hf O O O O O O Hf O Hf O O O Hf O Hf O Hf Hf Hf O O Hf O O O O O O Hf O O O O O O O O Hf O O O Hf Hf O O Hf Hf O O O Nb W O O Nb O O O O Nb O O O O W O O O W O O O Nb W O O O O O", "tags": "011100101001001010101011100101000010110010110100011001110010010011011101122211221122222221111111222122221222111221111121211112221121122121222111111111111111111111111111111111", "positions_angstrom": [[5.513, 0.102, 5.447], [9.508, 0.764, 9.7], [10.419, 7.441, 11.454], [5.897, 7.22, 10.519], [1.048, 9.253, 6.211], [4.401, 6.578, 8.335], [4.35, 3.367, 9.603], [0.268, 1.223, 5.406], [5.656, 0.48, 12.874], [9.171, 1.807, 7.392], [7.974, 6.078, 5.278], [4.794, 1.653, 12.129], [6.774, 4.021, 6.256], [9.333, 6.546, 8.02], [8.337, 0.477, 11.944], [2.059, 8.61, 8.524], [8.598, 8.94, 10.21], [5.366, 3.629, 8.338], [9.107, 6.462, 9.602], [2.837, 3.448, 8.898], [5.026, 7.773, 9.288], [8.251, 4.642, 6.056], [4.411, 4.548, 10.755], [7.937, 7.156, 12.024], [1.238, 4.731, 15.605], [6.03, 10.327, 8.461], [4.247, 4.987, 6.293], [6.743, 0.233, 9.864], [10.263, 1.562, 8.544], [2.508, 8.852, 10.064], [8.074, 7.434, 7.465], [4.642, 2.486, 6.039], [9.298, 1.867, 5.772], [9.106, 3.44, 5.334], [0.654, 0.883, 12.565], [2.879, 0.58, 5.946], [5.429, 9.74, 13.96], [1.152, 6.404, 11.325], [4.71, 0.629, 7.92], [7.489, 8.835, 5.351], [3.277, 1.209, 12.496], [4.408, 0.924, 6.33], [2.308, 7.472, 10.932], [1.925, 1.077, 11.638], [7.22, 0.104, 7.408], [4.813, 4.568, 12.347], [5.75, 8.758, 8.224], [9.016, 5.047, 7.446], [2.831, 7.26, 6.39], [1.733, 2.554, 11.011], [1.968, 10.26, 10.649], [1.318, 0.357, 6.326], [1.547, 7.996, 7.117], [1.489, 3.6, 9.813], [3.579, 4.943, 13.334], [1.199, 5.136, 10.298], [7.268, 7.373, 6.031], [4.265, 6.544, 6.713], [5.798, 8.374, 13.077], [5.257, 3.793, 6.725], [1.049, 0.831, 7.863], [6.321, 7.187, 12.103], [5.643, 7.14, 6.071], [7.098, 10.354, 5.796], [4.706, 2.0, 10.484], [4.108, 8.906, 10.024], [0.276, 7.023, 7.399], [8.268, 0.007, 10.417], [5.888, 5.729, 12.647], [0.211, 3.047, 9.018], [8.124, 0.929, 5.134], [8.95, 7.507, 10.831], [3.138, 1.48, 19.367], [0.39, 1.747, 24.435], [0.39, 7.002, 24.434], [5.643, 2.9, 24.857], [9.118, 9.578, 21.221], [9.559, 3.182, 19.789], [9.144, 8.152, 24.858], [9.141, 9.587, 23.33], [0.25, 0.251, 20.773], [4.931, 2.8, 15.49], [2.135, 8.15, 24.86], [7.39, 7.004, 24.439], [7.39, 0.498, 22.849], [3.889, 0.498, 22.847], [2.14, 4.336, 23.337], [5.641, 8.151, 24.866], [9.141, 5.71, 24.807], [1.051, 10.38, 18.853], [0.043, 2.783, 17.798], [0.314, 4.846, 19.494], [2.319, 9.466, 15.538], [1.664, 8.32, 18.849], [7.454, 8.627, 20.267], [1.893, 7.021, 20.754], [7.394, 3.224, 23.042], [3.89, 5.749, 22.852], [0.393, 5.741, 22.854], [7.405, 8.228, 18.28], [0.392, 3.215, 23.045], [3.89, 7.0, 24.438], [5.637, 0.46, 24.804], [2.139, 9.585, 23.328], [9.203, 1.7, 21.114], [0.39, 8.465, 23.035], [2.143, 5.708, 24.808], [5.642, 4.34, 23.333], [8.847, 10.14, 16.954], [4.126, 10.312, 20.223], [8.758, 9.436, 14.283], [5.64, 9.588, 23.334], [9.144, 4.338, 23.336], [3.818, 6.441, 20.807], [3.299, 8.382, 17.09], [9.07, 4.611, 21.243], [7.716, 6.388, 17.158], [5.858, 9.722, 21.183], [2.138, 2.897, 24.865], [5.708, 6.984, 16.912], [3.891, 3.223, 23.048], [9.073, 1.899, 14.396], [8.519, 7.0, 20.896], [4.061, 3.306, 19.863], [2.866, 4.506, 20.936], [9.139, 0.457, 24.802], [3.891, 8.472, 23.049], [0.39, 0.491, 22.85], [5.544, 4.515, 21.149], [5.18, 1.789, 20.689], [7.389, 5.75, 22.854], [7.56, 3.042, 19.776], [6.671, 10.12, 17.383], [9.141, 2.899, 24.862], [5.638, 5.709, 24.806], [0.753, 8.66, 16.841], [7.391, 1.754, 24.431], [10.483, 6.35, 20.765], [7.389, 8.472, 23.048], [2.139, 0.455, 24.801], [3.889, 1.75, 24.433], [7.171, 1.333, 20.803], [2.106, 9.928, 21.173], [6.0, 7.025, 20.726], [7.026, 4.661, 16.263], [9.524, 0.54, 13.457], [6.095, 3.14, 16.685], [3.668, 8.32, 19.701], [3.665, 5.644, 15.994], [0.79, 4.824, 17.499], [2.425, 3.44, 18.13], [5.024, 10.263, 18.431], [8.886, 7.459, 15.916], [4.213, 5.734, 18.911], [2.221, 5.75, 14.362], [5.182, 3.449, 18.191], [1.876, 6.379, 17.878], [9.61, 5.407, 17.241], [0.804, 2.063, 20.019], [9.681, 9.076, 15.864], [6.192, 9.817, 15.412], [7.499, 5.499, 18.915], [5.305, 3.078, 12.731], [4.009, 6.697, 17.347], [10.393, 7.828, 19.417], [0.527, 10.039, 14.777], [2.135, 0.824, 16.728], [7.195, 5.451, 20.701], [1.627, 1.734, 18.202], [3.853, 9.729, 14.388], [1.17, 5.751, 12.81], [7.011, 1.627, 16.994], [2.16, 7.541, 14.688], [7.537, 0.077, 19.353]]}, "structure_after_r2SCAN": {"cell_angstrom": [10.5, 10.5, 30.0], "elements": "O O O O O O Si O O O O Si O Si O O O O O O Si Si O O O Si O O Si Si O O Si O O O Si Si O O O Si O Si O Si O O O O O Si Si Si O O Si Si O Si O Si O Si O O O Si O O O Si O Hf Hf O O Hf O Hf Hf O O Hf O O Hf O O O O O Hf Hf Hf O O O O O O Hf O Hf O O O Hf O Hf O Hf Hf Hf O O Hf O O O O O O Hf O O O O O O O O Hf O O O Hf Hf O O Hf Hf O O O Nb W O O Nb O O O O Nb O O O O W O O O W O O O Nb W O O O O O", "tags": "011100101001001010101011100101000010110010110100011001110010010011011101122211221122222221111111222122221222111221111121211112221121122121222111111111111111111111111111111111", "positions_angstrom": [[5.513, 0.102, 5.447], [9.52, 0.723, 9.68], [10.397, 7.202, 11.666], [5.927, 7.081, 10.432], [1.048, 9.253, 6.211], [4.401, 6.578, 8.335], [4.342, 3.282, 9.566], [0.268, 1.223, 5.406], [5.562, 0.193, 12.69], [9.171, 1.807, 7.392], [7.974, 6.078, 5.278], [4.825, 1.482, 12.008], [6.774, 4.021, 6.256], [9.333, 6.546, 8.02], [8.338, 0.66, 11.944], [2.059, 8.61, 8.524], [8.715, 8.96, 10.493], [5.366, 3.629, 8.338], [9.163, 6.538, 9.606], [2.837, 3.448, 8.898], [5.038, 7.75, 9.275], [8.251, 4.642, 6.056], [4.413, 4.394, 10.771], [7.912, 6.995, 12.015], [1.136, 4.193, 15.351], [6.03, 10.327, 8.461], [4.247, 4.987, 6.293], [6.778, 0.162, 9.872], [10.263, 1.562, 8.544], [2.505, 8.824, 10.069], [8.074, 7.434, 7.465], [4.642, 2.486, 6.039], [9.298, 1.867, 5.772], [9.106, 3.44, 5.334], [0.696, 0.882, 12.662], [2.879, 0.58, 5.946], [5.245, 9.465, 13.756], [1.168, 6.282, 11.273], [4.71, 0.629, 7.92], [7.489, 8.835, 5.351], [3.288, 1.269, 12.477], [4.408, 0.924, 6.33], [2.23, 7.447, 10.91], [1.917, 1.067, 11.659], [7.22, 0.104, 7.408], [4.933, 4.302, 12.312], [5.75, 8.758, 8.224], [9.016, 5.047, 7.446], [2.831, 7.26, 6.39], [1.672, 2.516, 10.975], [1.976, 10.226, 10.696], [1.318, 0.357, 6.326], [1.547, 7.996, 7.117], [1.474, 3.577, 9.774], [3.732, 4.482, 13.387], [1.176, 5.142, 10.116], [7.268, 7.373, 6.031], [4.265, 6.544, 6.713], [5.65, 8.103, 12.941], [5.257, 3.793, 6.725], [1.049, 0.831, 7.863], [6.307, 6.974, 12.01], [5.643, 7.14, 6.071], [7.098, 10.354, 5.796], [4.668, 1.864, 10.376], [4.112, 8.835, 10.068], [0.276, 7.023, 7.399], [8.296, 0.02, 10.468], [5.941, 5.514, 12.585], [0.185, 3.047, 8.995], [8.124, 0.929, 5.134], [8.996, 7.447, 10.932], [2.831, 0.864, 19.026], [0.102, 1.028, 24.103], [0.103, 6.283, 24.101], [5.355, 2.181, 24.524], [8.85, 8.924, 20.912], [9.277, 2.584, 19.444], [8.856, 7.433, 24.526], [8.853, 8.868, 22.997], [-0.071, -0.346, 20.443], [4.821, 2.14, 15.174], [1.848, 7.43, 24.527], [7.102, 6.284, 24.106], [7.102, -0.221, 22.516], [3.602, -0.221, 22.514], [1.853, 3.617, 23.004], [5.353, 7.432, 24.534], [8.853, 4.99, 24.475], [0.662, 9.853, 18.493], [-0.262, 2.198, 17.487], [0.006, 4.253, 19.164], [2.156, 8.953, 15.238], [1.33, 7.806, 18.537], [7.193, 7.965, 19.992], [1.622, 6.402, 20.568], [7.106, 2.505, 22.71], [3.603, 5.03, 22.519], [0.106, 5.022, 22.522], [7.295, 7.682, 18.014], [0.104, 2.496, 22.712], [3.602, 6.281, 24.106], [5.35, -0.259, 24.471], [1.852, 8.866, 22.996], [8.909, 1.084, 20.79], [0.102, 7.746, 22.703], [1.855, 4.988, 24.476], [5.354, 3.621, 23.0], [8.661, 9.596, 16.696], [3.88, 9.741, 19.884], [8.56, 9.223, 13.998], [5.352, 8.869, 23.002], [8.856, 3.619, 23.003], [3.492, 5.747, 20.539], [3.012, 7.906, 16.828], [8.824, 3.959, 20.937], [7.542, 5.859, 16.853], [5.53, 9.014, 20.87], [1.851, 2.178, 24.532], [5.499, 6.508, 16.929], [3.603, 2.504, 22.715], [9.14, 1.549, 14.611], [8.254, 6.343, 20.639], [3.723, 2.711, 19.512], [2.512, 3.8, 20.69], [8.852, -0.262, 24.47], [3.604, 7.752, 22.717], [0.102, -0.228, 22.518], [5.248, 3.831, 20.836], [4.862, 1.122, 20.346], [7.102, 5.031, 22.522], [7.245, 2.516, 19.564], [6.515, 9.614, 17.149], [8.853, 2.18, 24.529], [5.351, 4.99, 24.474], [0.472, 8.108, 16.506], [7.103, 1.035, 24.099], [10.22, 5.723, 20.472], [7.102, 7.752, 22.715], [1.851, -0.264, 24.468], [3.602, 1.031, 24.1], [6.877, 0.766, 20.547], [1.828, 9.216, 20.703], [5.753, 6.327, 20.364], [6.757, 4.167, 15.999], [9.527, 0.382, 13.429], [5.905, 2.587, 16.407], [3.432, 7.485, 19.196], [3.465, 5.289, 15.945], [0.594, 4.324, 17.19], [2.119, 2.88, 17.867], [4.81, 9.632, 18.155], [8.521, 7.012, 15.492], [3.882, 4.974, 18.713], [2.247, 5.253, 14.227], [4.911, 2.814, 17.866], [1.59, 5.863, 17.67], [9.426, 4.942, 16.862], [0.513, 1.488, 19.749], [9.425, 8.578, 15.503], [5.974, 9.461, 15.221], [7.394, 4.905, 18.601], [5.557, 2.831, 12.566], [3.804, 6.297, 17.356], [10.124, 7.234, 19.147], [0.364, 9.489, 14.459], [1.873, 0.305, 16.429], [6.934, 4.753, 20.36], [1.297, 1.164, 17.889], [3.651, 9.437, 14.106], [1.354, 5.357, 12.59], [6.881, 1.132, 16.818], [2.136, 7.061, 14.448], [7.268, -0.491, 19.13]]}, "run_times": ["melt and quench of 2 cells with the learned potential PET-MAD, 64 runs (174 atoms): 2,181 to 5,642 s each on 4 vCPUs (AMD EPYC, Intel Xeon).", "r²SCAN relaxation, 128 runs (174 atoms): 111 to 949 s each on 16 vCPUs (AMD EPYC, Intel Xeon).", "HSE06 single point, 4 runs (174 atoms): 442 to 530 s each on 16 vCPUs (AMD EPYC)."]}